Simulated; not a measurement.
{"formula": "Ba2BiF8", "space_group": "Imm2", "property": "band gap and magnetic moments under pressure", "method": {"name": "r²SCAN, from cells of slightly less and more volume with the shape and atoms relaxed, at 0 K", "program": "dft", "known_error": "In our tests of r²SCAN on nine mostly stiff crystals without moments, the gap's dE/d ln V was on average 1.0 eV from the measured one and its dE/dP 7 meV per GPa, though a soft crystal's error per GPa can be many times that, and those tests say nothing of a magnet's slopes."}, "notes": ["The slopes leave out spin–orbit coupling, which can change them.", "The remaining notes are on the crystal's structure and ground state.", "r²SCAN can choose the wrong magnetic order, or give one to a crystal that really has none."], "caution": "Some of these results are doubtful; see the notes after them.", "structure": {"cell": {"a": 5.611, "b": 13.117, "c": 4.569}, "sites": [["Ba", "4d", 0, 0.3181, 0], ["Bi", "2a", 0, 0, 0.1258], ["F", "4c", 0.2411, 0, 0.4866], ["F", "4d", 0, 0.2041, 0.4823], ["F", "8e", 0.246, 0.1196, 0.9986]], "relaxed_in": "r²SCAN", "starting_structure": "a calculated one from the Alexandria database"}, "values": {"gap_slope_with_pressure_meV_per_GPa": -22.5, "gap_slope_with_log_volume_eV": 1.17, "least_direct_gap_slope_with_log_volume_eV": 0.21, "log_moment_slope_with_log_volume": 0.06, "hydrostatic_bulk_modulus_GPa": 52.1}, "ground_state": {"method": "r²SCAN", "program": "dft", "energy_above_hull_meV_per_atom": 53, "band_gap_eV": 0.23, "band_gap_with_spin_orbit_eV": 0.23, "magnetic_order": "ferromagnetic", "kind_of_order_is_decided_in_this_method": false}, "notes_on_the_results": {"notes": ["With 1% less and more volume (steps of 0.01 in ln V), and the shape and atoms relaxed, in the same magnetic order, the pressure changes by +0.52 and −0.52 GPa, which is a bulk modulus of 52.1 GPa. Each 1% of volume changes a by 0.09%, b by 0.73% and c by 0.18%.", "The r²SCAN gap changes by −13 meV when squeezed and by +11 meV when stretched, so dE/d ln V is 1.17 eV and dE/dP is −22.5 meV per GPa.", "The least direct gap changes by −2 meV when squeezed and by +3 meV when stretched, so its dE/d ln V is 0.21 eV and its dE/dP is −4.0 meV per GPa.", "The integral of the spin density's size, which is 0.10 μB per atom, changes by −0.06% when squeezed and by +0.06% when stretched, so d ln m/d ln V is 0.06. The net moment doesn't change.", "A slope of under 1 eV in the volume is within the method's error, so even its sign is unsure.", "The remaining notes are on the crystal's structure and ground state.", "The magnetic order is undecided, since no order with opposed spins was tried.", "In r²SCAN, a gap as narrow as this crystal's is often half the real one, or less.", "By the formula's charges, its Bi has a partly filled s shell, so in the real crystal those ions may split into two valences, and have no moments. In our tests the lowest forms of BaBiO₃, SrBiO₃ and BiO₂ had two Bi sites and no moments."]}, "run_times": {"this_property": ["r²SCAN relaxation in a fixed cell, 8 runs (11 atoms, 240 k-points, spin-polarised): from 13 s (1 step) to 43 s (4 steps) on 16 vCPUs, summing to 3.4 min.", "r²SCAN single point with band energies, 3 runs (11 atoms, 240 k-points, spin-polarised): from 31 s (bands at 134 k-points) to 37 s (bands at 138 k-points) on 16 vCPUs (AMD EPYC), summing to 1.7 min.", "Together these used 81 vCPU-minutes."]}}